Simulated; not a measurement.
{"material": "amorphous Lu₀.₈Ti₀.₂O₁.₆ on Si", "family": "amorphous insulators on silicon, germanium and other cubic channels", "design": {"channel": "Si", "host": "Lu", "guest": "Ti", "share": 0.2, "nitrogen": 0}, "what": "one periodic stack of amorphous Lu₀.₈Ti₀.₂O₁.₆ and Si(001), with two interfaces", "formula": "Lu36Ti9O88Si88", "method": "A stack is periodic, with two abrupt interfaces on Si(001), and has no native oxide, interlayer, hydrogen or fixed charge. The insulator has just enough extra anions to take the electrons of the faces' cut bonds. The insulator was melted and quenched between the faces by the learned potential PET-MAD, with every mass set to 25 u, under restraints that keep the channel whole, its back bonds free of anions, the anions apart and the film unpolarised. Then r²SCAN relaxed it for up to about eight steps at one k-point, with the channel's inner planes held, and lined up the two sides by the potentials at their atoms. The insulator's edges are medians over 6 cells of the glass alone, which PET-MAD quenched and r²SCAN relaxed. They are from PBE0 with 1/ε∞ of exact exchange, in one snapshot of PET-MAD's zero-point and 300 K vibrations. The channel's edges are HSE06's at r²SCAN's lattice, with the valence edge raised as spin–orbit coupling raises r²SCAN's. The code is our DFT code, but for the channel's lattice and spin–orbit shift and the glass's ε∞, which are VASP's.", "check_against_measurements": {"summary": "This method failed its check, against internal photoemission from one group on 12 channels and photoemission from seven groups on silicon. Between channels, a change in the insulator's conduction edge over the channel's valence edge was 0.68 eV off (root mean square), where 0.5 was allowed and predicting no change gives 0.70. A change of insulator was 0.69 eV off for electrons, against 0.64, and 0.87 for holes, against 0.92. Without silica, both were about twice as far off as predicting no change. Against internal photoemission, the conduction edges of insulators other than silica lay 0.5 eV too low on silicon, on average, and 0.5 eV too high on germanium. Barriers for holes were 0.7 eV too high on average, and Al₂O₃'s and HfO₂'s on silicon 0.9 to 2.3 eV too high. Nine of the alloy channels weren't compared, SiGe among them. The channel's gap, which the barrier for electrons subtracts, is unchecked, as are the density, the permittivity and the bonds.", "properties": {}}, "caveats": ["The potential feels no long-range field, and it sets where the ions near the interface end up, and so the interface's dipole. Melting eight pairs again in r²SCAN moved their mean barriers by up to 0.7 eV, and the standard errors leave that out.", "A stack has a gap if r²SCAN gives it over 0.3 eV at its one k-point. The others are averaged in, and the mean is unsound if they are the majority.", "By our own rule, a cell is partly crystallised if its cations' strongest Bragg peak is over half a perfect crystal's. Glassy ones have 0.15 to 0.4 of it, and some lie between.", "The hybrid's gaps of these glasses can miss those of real films by about 2 eV either way. Silica's is 9.9 eV against a measured 8.9 (Afanas'ev and Stesmans, 2000)."], "against_photoemission": "This very pair wasn't compared. In the check's Lu₂O₃ on Si, the insulator's conduction edge over the channel's valence edge is 0.32 eV below one group's measured value, and the barrier for holes is 0.57 eV above what follows from that group's gap of the insulator. This design may miss by another amount.", "this_stack": {"electron_barrier_ev": 1.856, "hole_barrier_ev": 2.599, "r2scan_gap_at_one_k_point_ev": 1.167}, "mean_of_all_stacks": {"electron_barrier_ev": 1.556, "hole_barrier_ev": 2.899, "percent_with_a_gap": 90.0}, "partly_crystallised": false, "strongest_bragg_peak_of_the_cations": 0.172, "mean_atom_of_the_channel_faces": {"bonds_to_insulator_anions": 2.0, "bonds_to_insulator_cations": 0.0, "bonds_along_the_face": 0.0, "share_with_under_four_bonds": 0.0}, "largest_force_left_ev_angstrom": 0.084, "quench_ps": 14.1, "structure_from_learned_potential": {"lattice_angstrom": [[10.88, 0.0, 0.0], [0.0, 10.88, 0.0], [0.0, 0.0, 30.534]], "sites_fractional": [["Si", 0.9857, 0.9715, 0.4467], ["Si", 0.281, 0.2823, 0.4478], ["Si", 0.022, 0.5177, 0.4466], ["Si", 0.2187, 0.7271, 0.4378], ["Si", 0.5222, 0.0049, 0.4471], ["Si", 0.7244, 0.2311, 0.4486], ["Si", 0.4756, 0.5063, 0.4515], ["Si", 0.7712, 0.7693, 0.4475], ["Si", 0.1317, 0.3783, 0.4022], ["Si", 0.3771, 0.1239, 0.4056], ["Si", 0.1134, 0.8705, 0.3963], ["Si", 0.3706, 0.6229, 0.3989], ["Si", 0.6198, 0.3835, 0.4069], ["Si", 0.8751, 0.1245, 0.4055], ["Si", 0.6304, 0.8725, 0.4007], ["Si", 0.8768, 0.6242, 0.403], ["Si", 0.0012, 0.2494, 0.3592], ["Si", 0.25, 0.0017, 0.3582], ["Si", 0.9924, 0.7448, 0.3541], ["Si", 0.2497, 0.4984, 0.3547], ["Si", 0.5008, 0.2517, 0.3591], ["Si", 0.7532, 0.0026, 0.357], ["Si", 0.5005, 0.7497, 0.3569], ["Si", 0.7481, 0.4993, 0.3591], ["Si", 0.125, 0.125, 0.3118], ["Si", 0.375, 0.375, 0.3118], ["Si", 0.125, 0.625, 0.3118], ["Si", 0.375, 0.875, 0.3118], ["Si", 0.625, 0.125, 0.3118], ["Si", 0.875, 0.375, 0.3118], ["Si", 0.625, 0.625, 0.3118], ["Si", 0.875, 0.875, 0.3118], ["Si", 0.0, 0.0, 0.2672], ["Si", 0.25, 0.25, 0.2672], ["Si", 0.0, 0.5, 0.2672], ["Si", 0.25, 0.75, 0.2672], ["Si", 0.5, 0.0, 0.2672], ["Si", 0.75, 0.25, 0.2672], ["Si", 0.5, 0.5, 0.2672], ["Si", 0.75, 0.75, 0.2672], ["Si", 0.125, 0.375, 0.2227], ["Si", 0.375, 0.125, 0.2227], ["Si", 0.125, 0.875, 0.2227], ["Si", 0.375, 0.625, 0.2227], ["Si", 0.625, 0.375, 0.2227], ["Si", 0.875, 0.125, 0.2227], ["Si", 0.625, 0.875, 0.2227], ["Si", 0.875, 0.625, 0.2227], ["Si", 0.0, 0.25, 0.1782], ["Si", 0.25, 0.0, 0.1782], ["Si", 0.0, 0.75, 0.1782], ["Si", 0.25, 0.5, 0.1782], ["Si", 0.5, 0.25, 0.1782], ["Si", 0.75, 0.0, 0.1782], ["Si", 0.5, 0.75, 0.1782], ["Si", 0.75, 0.5, 0.1782], ["Si", 0.125, 0.125, 0.1336], ["Si", 0.375, 0.375, 0.1336], ["Si", 0.125, 0.625, 0.1336], ["Si", 0.375, 0.875, 0.1336], ["Si", 0.625, 0.125, 0.1336], ["Si", 0.875, 0.375, 0.1336], ["Si", 0.625, 0.625, 0.1336], ["Si", 0.875, 0.875, 0.1336], ["Si", 0.0021, 0.9977, 0.0873], ["Si", 0.2505, 0.2481, 0.0868], ["Si", 0.0019, 0.4976, 0.0885], ["Si", 0.2422, 0.7556, 0.0877], ["Si", 0.5, 0.9992, 0.0896], ["Si", 0.7457, 0.2544, 0.0905], ["Si", 0.4987, 0.5016, 0.088], ["Si", 0.7477, 0.7496, 0.0875], ["Si", 0.1248, 0.3722, 0.0415], ["Si", 0.3803, 0.1216, 0.0428], ["Si", 0.1166, 0.8725, 0.0368], ["Si", 0.3697, 0.6286, 0.0455], ["Si", 0.6213, 0.3736, 0.0433], ["Si", 0.8709, 0.1282, 0.0486], ["Si", 0.6206, 0.876, 0.0434], ["Si", 0.8696, 0.6174, 0.044], ["Si", 0.9732, 0.2625, 0.0011], ["Si", 0.2791, 0.9772, 0.9978], ["Si", 0.9994, 0.7153, 0.9938], ["Si", 0.233, 0.521, 0.9996], ["Si", 0.5225, 0.2293, 0.9976], ["Si", 0.7336, 0.0227, 0.0034], ["Si", 0.4795, 0.7633, 0.9997], ["Si", 0.7679, 0.4711, 0.9984], ["O", 0.5695, 0.035, 0.8998], ["O", 0.1678, 0.7399, 0.6382], ["O", 0.7715, 0.8526, 0.8785], ["O", 0.4898, 0.1587, 0.5699], ["O", 0.12, 0.9033, 0.8116], ["O", 0.8715, 0.0169, 0.7531], ["Ti", 0.8621, 0.5836, 0.6219], ["O", 0.8714, 0.366, 0.9833], ["O", 0.7188, 0.2441, 0.8844], ["O", 0.1178, 0.618, 0.9857], ["Lu", 0.5628, 0.2126, 0.7755], ["O", 0.7521, 0.2526, 0.7574], ["O", 0.9227, 0.5967, 0.5608], ["O", 0.3842, 0.3881, 0.4679], ["Lu", 0.1566, 0.1657, 0.7002], ["Ti", 0.9063, 0.144, 0.613], ["Lu", 0.1237, 0.6275, 0.5792], ["O", 0.024, 0.5286, 0.6358], ["Lu", 0.7635, 0.0494, 0.8989], ["O", 0.2012, 0.4584, 0.5649], ["O", 0.941, 0.7107, 0.9445], ["O", 0.6343, 0.1297, 0.9877], ["Lu", 0.2711, 0.0561, 0.8111], ["O", 0.8789, 0.8706, 0.4663], ["O", 0.2845, 0.4973, 0.9504], ["Lu", 0.5345, 0.7648, 0.5297], ["O", 0.3579, 0.9707, 0.7554], ["Lu", 0.8309, 0.3997, 0.8977], ["O", 0.7297, 0.8279, 0.7074], ["O", 0.1244, 0.6255, 0.4617], ["O", 0.0193, 0.4281, 0.8946], ["O", 0.7721, 0.5638, 0.8611], ["Lu", 0.6566, 0.8791, 0.632], ["O", 0.9389, 0.0671, 0.8626], ["O", 0.0931, 0.9833, 0.6909], ["O", 0.1887, 0.1931, 0.8562], ["O", 0.5006, 0.5918, 0.4935], ["O", 0.2478, 0.5039, 0.848], ["O", 0.5617, 0.4344, 0.6665], ["O", 0.4447, 0.1637, 0.8267], ["O", 0.3855, 0.5527, 0.6194], ["Lu", 0.7644, 0.1093, 0.7007], ["Lu", 0.5228, 0.2216, 0.8884], ["O", 0.7086, 0.0165, 0.8208], ["O", 0.0869, 0.5518, 0.7719], ["Lu", 0.4316, 0.58, 0.9104], ["O", 0.3142, 0.0859, 0.653], ["O", 0.609, 0.0695, 0.6526], ["Lu", 0.1233, 0.3523, 0.6195], ["Lu", 0.1431, 0.6182, 0.701], ["O", 0.7639, 0.279, 0.6684], ["O", 0.371, 0.8602, 0.9781], ["O", 0.7184, 0.7273, 0.4956], ["O", 0.8463, 0.0093, 0.6472], ["Lu", 0.1333, 0.3477, 0.8184], ["Ti", 0.273, 0.8771, 0.9098], ["O", 0.5094, 0.9444, 0.4959], ["O", 0.7672, 0.5721, 0.7642], ["O", 0.7967, 0.5778, 0.681], ["O", 0.352, 0.9251, 0.861], ["Ti", 0.8243, 0.7049, 0.7232], ["Lu", 0.4568, 0.0346, 0.6979], ["Lu", 0.6445, 0.0842, 0.5355], ["Lu", 0.6142, 0.257, 0.6244], ["Lu", 0.3493, 0.3504, 0.5458], ["Lu", 0.8602, 0.7863, 0.5442], ["O", 0.9839, 0.2751, 0.5706], ["O", 0.4778, 0.8368, 0.6812], ["Lu", 0.1111, 0.1421, 0.5387], ["O", 0.5714, 0.6965, 0.5975], ["O", 0.8461, 0.7609, 0.6161], ["O", 0.0661, 0.011, 0.4885], ["O", 0.3417, 0.6106, 0.7029], ["O", 0.0351, 0.6742, 0.8524], ["Lu", 0.9198, 0.5548, 0.8103], ["O", 0.0956, 0.1765, 0.7697], ["O", 0.4004, 0.6332, 0.7982], ["O", 0.5609, 0.7025, 0.8746], ["O", 0.6984, 0.9071, 0.5602], ["O", 0.541, 0.4348, 0.7714], ["Lu", 0.5568, 0.8945, 0.8533], ["Lu", 0.4022, 0.7716, 0.7418], ["Lu", 0.619, 0.6057, 0.8142], ["O", 0.249, 0.9996, 0.5546], ["O", 0.8724, 0.7894, 0.7821], ["O", 0.2176, 0.3573, 0.6815], ["Lu", 0.8523, 0.394, 0.541], ["O", 0.1128, 0.9006, 0.9004], ["Ti", 0.3894, 0.4661, 0.8123], ["O", 0.9561, 0.4482, 0.486], ["O", 0.3007, 0.3691, 0.7763], ["O", 0.2821, 0.7106, 0.9021], ["O", 0.4504, 0.9201, 0.5985], ["Lu", 0.3701, 0.7476, 0.6302], ["O", 0.5266, 0.3957, 0.5758], ["O", 0.4732, 0.2832, 0.9522], ["O", 0.2488, 0.2219, 0.5849], ["O", 0.2342, 0.2401, 0.4956], ["O", 0.3022, 0.7431, 0.5585], ["O", 0.2008, 0.7618, 0.7461], ["Ti", 0.3632, 0.0654, 0.5958], ["O", 0.0141, 0.2112, 0.6548], ["Lu", 0.0126, 0.8824, 0.6402], ["O", 0.062, 0.7996, 0.5471], ["Lu", 0.9629, 0.8603, 0.8531], ["O", 0.0009, 0.0293, 0.5859], ["Lu", 0.73, 0.6976, 0.9171], ["O", 0.7555, 0.2633, 0.4993], ["O", 0.5419, 0.6893, 0.9593], ["Lu", 0.1127, 0.5827, 0.9102], ["Ti", 0.543, 0.5248, 0.6127], ["O", 0.5994, 0.7994, 0.7886], ["O", 0.731, 0.5137, 0.9489], ["O", 0.2506, 0.0291, 0.9485], ["O", 0.4936, 0.4445, 0.861], ["Lu", 0.1945, 0.6839, 0.8106], ["Lu", 0.0951, 0.1058, 0.906], ["O", 0.014, 0.1933, 0.9576], ["Lu", 0.0407, 0.8931, 0.7479], ["O", 0.6207, 0.0332, 0.7427], ["Lu", 0.7116, 0.4191, 0.7156], ["O", 0.4702, 0.2293, 0.7161], ["O", 0.2792, 0.8154, 0.4751], ["Ti", 0.2119, 0.854, 0.5286], ["O", 0.7503, 0.4761, 0.5999], ["O", 0.7558, 0.1848, 0.5825], ["O", 0.8007, 0.9681, 0.9611], ["O", 0.932, 0.359, 0.818], ["Lu", 0.8996, 0.1709, 0.799], ["O", 0.6233, 0.1167, 0.461], ["Lu", 0.389, 0.4139, 0.708], ["Ti", 0.724, 0.9218, 0.7725], ["O", 0.9773, 0.7481, 0.7009]]}, "structure_after_r2scan": {"lattice_angstrom": [[10.88, 0.0, 0.0], [0.0, 10.88, 0.0], [0.0, 0.0, 30.534]], "sites_fractional": [["Si", 0.9842, 0.9808, 0.4452], ["Si", 0.2876, 0.2863, 0.448], ["Si", 0.0236, 0.5203, 0.4462], ["Si", 0.219, 0.7302, 0.4368], ["Si", 0.5274, 0.0092, 0.4475], ["Si", 0.7286, 0.235, 0.4479], ["Si", 0.4799, 0.5123, 0.4507], ["Si", 0.7755, 0.773, 0.4475], ["Si", 0.1339, 0.3787, 0.403], ["Si", 0.3801, 0.1262, 0.4061], ["Si", 0.1142, 0.8758, 0.3965], ["Si", 0.3712, 0.6254, 0.3985], ["Si", 0.6228, 0.3875, 0.407], ["Si", 0.8736, 0.128, 0.4035], ["Si", 0.6312, 0.8739, 0.4012], ["Si", 0.8784, 0.6267, 0.4029], ["Si", 0.0034, 0.2512, 0.3586], ["Si", 0.2522, 0.0038, 0.358], ["Si", 0.9946, 0.7475, 0.3542], ["Si", 0.2503, 0.4988, 0.3547], ["Si", 0.5031, 0.2536, 0.359], ["Si", 0.7528, 0.0027, 0.3564], ["Si", 0.5016, 0.7509, 0.3566], ["Si", 0.7504, 0.5012, 0.3585], ["Si", 0.125, 0.125, 0.3118], ["Si", 0.375, 0.375, 0.3118], ["Si", 0.125, 0.625, 0.3118], ["Si", 0.375, 0.875, 0.3118], ["Si", 0.625, 0.125, 0.3118], ["Si", 0.875, 0.375, 0.3118], ["Si", 0.625, 0.625, 0.3118], ["Si", 0.875, 0.875, 0.3118], ["Si", 0.0, 0.0, 0.2672], ["Si", 0.25, 0.25, 0.2672], ["Si", 0.0, 0.5, 0.2672], ["Si", 0.25, 0.75, 0.2672], ["Si", 0.5, 0.0, 0.2672], ["Si", 0.75, 0.25, 0.2672], ["Si", 0.5, 0.5, 0.2672], ["Si", 0.75, 0.75, 0.2672], ["Si", 0.125, 0.375, 0.2227], ["Si", 0.375, 0.125, 0.2227], ["Si", 0.125, 0.875, 0.2227], ["Si", 0.375, 0.625, 0.2227], ["Si", 0.625, 0.375, 0.2227], ["Si", 0.875, 0.125, 0.2227], ["Si", 0.625, 0.875, 0.2227], ["Si", 0.875, 0.625, 0.2227], ["Si", 0.0, 0.25, 0.1782], ["Si", 0.25, 0.0, 0.1782], ["Si", 0.0, 0.75, 0.1782], ["Si", 0.25, 0.5, 0.1782], ["Si", 0.5, 0.25, 0.1782], ["Si", 0.75, 0.0, 0.1782], ["Si", 0.5, 0.75, 0.1782], ["Si", 0.75, 0.5, 0.1782], ["Si", 0.125, 0.125, 0.1336], ["Si", 0.375, 0.375, 0.1336], ["Si", 0.125, 0.625, 0.1336], ["Si", 0.375, 0.875, 0.1336], ["Si", 0.625, 0.125, 0.1336], ["Si", 0.875, 0.375, 0.1336], ["Si", 0.625, 0.625, 0.1336], ["Si", 0.875, 0.875, 0.1336], ["Si", 0.0043, 0.9962, 0.0874], ["Si", 0.2518, 0.2475, 0.0864], ["Si", 0.0035, 0.4959, 0.0882], ["Si", 0.2438, 0.7533, 0.0874], ["Si", 0.4986, 0.0012, 0.09], ["Si", 0.7484, 0.2522, 0.0907], ["Si", 0.4987, 0.5006, 0.0884], ["Si", 0.749, 0.7491, 0.0885], ["Si", 0.126, 0.3701, 0.0401], ["Si", 0.3837, 0.1242, 0.0414], ["Si", 0.1187, 0.8706, 0.0364], ["Si", 0.3715, 0.6263, 0.0447], ["Si", 0.6208, 0.3709, 0.0444], ["Si", 0.8748, 0.1268, 0.0482], ["Si", 0.6199, 0.8758, 0.0458], ["Si", 0.8729, 0.6196, 0.0446], ["Si", 0.9722, 0.2612, 0.9992], ["Si", 0.281, 0.9775, 0.9984], ["Si", 0.0043, 0.712, 0.9933], ["Si", 0.2362, 0.5183, 0.9982], ["Si", 0.5317, 0.2275, 0.9956], ["Si", 0.7356, 0.0173, 0.0061], ["Si", 0.4821, 0.7653, 0.0011], ["Si", 0.766, 0.4736, 0.0022], ["O", 0.581, 0.0359, 0.8995], ["O", 0.1823, 0.7493, 0.6355], ["O", 0.7801, 0.8516, 0.8805], ["O", 0.5067, 0.1617, 0.5706], ["O", 0.1337, 0.9042, 0.8114], ["O", 0.8875, 0.0466, 0.7587], ["Ti", 0.8772, 0.593, 0.6228], ["O", 0.8688, 0.3688, 0.984], ["O", 0.7377, 0.2414, 0.8766], ["O", 0.1216, 0.6145, 0.9832], ["Lu", 0.536, 0.2587, 0.7702], ["O", 0.7326, 0.2692, 0.7622], ["O", 0.936, 0.6032, 0.561], ["O", 0.3906, 0.3928, 0.4673], ["Lu", 0.1969, 0.167, 0.6916], ["Ti", 0.9221, 0.149, 0.6138], ["Lu", 0.1349, 0.6326, 0.5775], ["O", 0.0399, 0.54, 0.6355], ["Lu", 0.7742, 0.0398, 0.9041], ["O", 0.2192, 0.4664, 0.5648], ["O", 0.9428, 0.7069, 0.9446], ["O", 0.6444, 0.1276, 0.9865], ["Lu", 0.2928, 0.0448, 0.8093], ["O", 0.883, 0.8756, 0.4654], ["O", 0.2895, 0.4907, 0.9492], ["Lu", 0.5447, 0.7715, 0.5309], ["O", 0.3924, 0.9653, 0.7566], ["Lu", 0.8275, 0.3972, 0.9069], ["O", 0.749, 0.8327, 0.7096], ["O", 0.1263, 0.6285, 0.4609], ["O", 0.0006, 0.4445, 0.888], ["O", 0.7774, 0.5525, 0.8637], ["Lu", 0.6766, 0.8827, 0.6327], ["O", 0.9431, 0.0638, 0.8659], ["O", 0.1099, 0.9947, 0.6872], ["O", 0.2007, 0.1842, 0.8536], ["O", 0.5072, 0.5982, 0.4925], ["O", 0.2376, 0.498, 0.8431], ["O", 0.588, 0.4465, 0.6657], ["O", 0.456, 0.1675, 0.8239], ["O", 0.4068, 0.548, 0.6235], ["Lu", 0.7828, 0.1201, 0.7038], ["Lu", 0.5371, 0.2168, 0.8843], ["O", 0.7177, 0.0118, 0.8231], ["O", 0.0864, 0.5744, 0.7671], ["Lu", 0.4452, 0.5813, 0.9129], ["O", 0.3373, 0.0723, 0.6506], ["O", 0.6294, 0.0721, 0.6529], ["Lu", 0.1338, 0.3618, 0.618], ["Lu", 0.1506, 0.6372, 0.7004], ["O", 0.7781, 0.2889, 0.6723], ["O", 0.3741, 0.8613, 0.979], ["O", 0.7279, 0.7309, 0.4964], ["O", 0.8633, 0.0177, 0.6494], ["Lu", 0.1611, 0.3096, 0.8039], ["Ti", 0.2805, 0.8732, 0.9106], ["O", 0.5173, 0.9492, 0.4965], ["O", 0.7967, 0.5789, 0.7693], ["O", 0.8227, 0.5896, 0.6836], ["O", 0.3659, 0.9207, 0.8632], ["Ti", 0.8501, 0.7153, 0.7274], ["Lu", 0.4807, 0.0356, 0.698], ["Lu", 0.6616, 0.0918, 0.5359], ["Lu", 0.6295, 0.2615, 0.6274], ["Lu", 0.3636, 0.3521, 0.5463], ["Lu", 0.8741, 0.792, 0.5432], ["O", 0.9982, 0.2816, 0.5696], ["O", 0.5006, 0.8395, 0.6791], ["Lu", 0.1225, 0.1451, 0.539], ["O", 0.5879, 0.6983, 0.5969], ["O", 0.8606, 0.7687, 0.616], ["O", 0.055, 0.0361, 0.4866], ["O", 0.3503, 0.628, 0.7003], ["O", 0.042, 0.6781, 0.8519], ["Lu", 0.9445, 0.5285, 0.8166], ["O", 0.1795, 0.1516, 0.7615], ["O", 0.3965, 0.6507, 0.7995], ["O", 0.5723, 0.7006, 0.8752], ["O", 0.717, 0.9154, 0.5605], ["O", 0.56, 0.4654, 0.7639], ["Lu", 0.5688, 0.8899, 0.8531], ["Lu", 0.4216, 0.7759, 0.7415], ["Lu", 0.6356, 0.6014, 0.8143], ["O", 0.264, 0.0039, 0.5519], ["O", 0.8872, 0.8148, 0.7821], ["O", 0.2324, 0.3674, 0.6785], ["Lu", 0.8596, 0.3952, 0.5422], ["O", 0.1222, 0.8986, 0.8991], ["Ti", 0.3824, 0.4866, 0.8132], ["O", 0.9579, 0.4536, 0.4863], ["O", 0.3376, 0.3753, 0.7717], ["O", 0.2925, 0.7055, 0.9032], ["O", 0.4687, 0.9166, 0.5938], ["Lu", 0.3862, 0.7456, 0.6308], ["O", 0.5443, 0.3971, 0.5754], ["O", 0.4935, 0.2836, 0.9488], ["O", 0.2628, 0.2265, 0.5863], ["O", 0.247, 0.2431, 0.4966], ["O", 0.3226, 0.7401, 0.5578], ["O", 0.2157, 0.7816, 0.7434], ["Ti", 0.3826, 0.0617, 0.5932], ["O", 0.0318, 0.2179, 0.6534], ["Lu", 0.0278, 0.8898, 0.6393], ["O", 0.0785, 0.8042, 0.5434], ["Lu", 0.9673, 0.8629, 0.8504], ["O", 0.0135, 0.0325, 0.5857], ["Lu", 0.7397, 0.696, 0.9185], ["O", 0.7645, 0.264, 0.4987], ["O", 0.5489, 0.6973, 0.9601], ["Lu", 0.1206, 0.5807, 0.907], ["Ti", 0.5665, 0.5278, 0.6112], ["O", 0.6144, 0.7986, 0.7887], ["O", 0.7224, 0.5155, 0.9529], ["O", 0.2516, 0.0301, 0.9493], ["O", 0.4978, 0.4559, 0.8572], ["Lu", 0.1947, 0.7012, 0.8063], ["Lu", 0.1036, 0.1049, 0.9045], ["O", 0.0016, 0.2009, 0.9521], ["Lu", 0.0547, 0.9247, 0.7475], ["O", 0.6379, 0.0394, 0.7426], ["Lu", 0.7288, 0.4357, 0.718], ["O", 0.4721, 0.239, 0.7063], ["O", 0.284, 0.8183, 0.4735], ["Ti", 0.2327, 0.8527, 0.5289], ["O", 0.7642, 0.4849, 0.601], ["O", 0.7712, 0.197, 0.5837], ["O", 0.8016, 0.9521, 0.9652], ["O", 0.9688, 0.3341, 0.8056], ["Lu", 0.8473, 0.1802, 0.8113], ["O", 0.6283, 0.1212, 0.4608], ["Lu", 0.404, 0.4384, 0.6978], ["Ti", 0.7328, 0.9257, 0.7722], ["O", 0.9936, 0.7714, 0.7014]]}, "definitions": "The barrier for holes is the channel's valence edge less the insulator's, and that for electrons is the insulator's conduction edge less the channel's. By our own rule, the glass's valence edge passes over one filled level for every 20 anions, which in oxides usually puts it 0.2 to 0.7 eV under the highest, and with nitrogen can put it further. Its conduction edge passes over up to as many empty levels that are spread over fewer than ten atoms.", "run_times": ["r²SCAN and HSE06 on the channel's crystal in our DFT code (8 atoms): 26 s on 16 vCPUs (Intel Xeon).", "melt, quench and vibrations of the glass with PET-MAD, 6 runs (104 atoms): 2,195 to 2,573 s each on 4 vCPUs (AMD EPYC).", "r²SCAN relaxation of the glass in our DFT code, 6 runs (104 atoms): 209 to 984 s each on 16 vCPUs (AMD EPYC, Intel Xeon).", "levels of the glass in our DFT code, once with HSE06 and twice with dielectric-dependent PBE0, 6 runs (104 atoms): 580 to 1,068 s each on 16 vCPUs (AMD EPYC, Intel Xeon).", "melt and quench of the insulator on the channel with PET-MAD, 10 runs (221 atoms): 484 to 1,333 s each on 16 vCPUs (AMD EPYC, Intel Xeon).", "r²SCAN relaxation of the stack in our DFT code, 10 runs (221 atoms): 164 to 284 s each on 16 vCPUs (AMD EPYC)."]}